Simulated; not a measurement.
{"formula": "BaCaPd4Sn2", "space_group": "P-6m2", "property": "Bader charges", "method": {"name": "r²SCAN, with Bader's analysis of the density", "program": "our DFT code", "known_error": "In our tests on over 100 crystals, our DFT code's and VASP's mean charges of an element differed by 0.01 e in the median, and by about 0.3 e at most, in perchlorates, where our DFT code's match a calculation with all the electrons."}, "notes": ["A Bader charge is not an oxidation state: in a salt it's usually smaller, and in an alloy it also counts how the atoms share the space.", "Our own script averages the atoms' charges, and gives any maximum of the density on a bond between two like atoms of a non-metal or metalloid to those atoms.", "Electrons between the atoms, as in an electride, count as an atom's unless the density has a maximum there.", "The values leave out spin–orbit coupling."], "structure": {"cell": {"a": 4.604, "c": 10.27}, "sites": [["Ba", "1a", 0, 0, 0], ["Ca", "1d", "1/3", "2/3", 0.5], ["Pd", "2g", 0, 0, 0.3243], ["Pd", "2h", "1/3", "2/3", 0.2191], ["Sn", "2i", "2/3", "1/3", 0.2727]], "relaxed_in": "r²SCAN", "starting_structure": "a calculated one from the Open Quantum Materials Database"}, "values": {"mean_charges_e": {"Ba": 1.28, "Ca": 1.43, "Pd": -0.76, "Sn": 0.15}, "mean_basin_volumes_Å3": {"Ba": 28.6, "Ca": 14.1, "Pd": 23.7, "Sn": 25.6}}, "ground_state": {"method": "r²SCAN", "program": "our DFT code", "energy_above_hull_meV_per_atom": 34, "magnetic_order": "none"}, "run_times": {"this_property": ["Our DFT code, r²SCAN single point with Bader charges (8 atoms, 605 k-points): 36 s on 4 vCPUs (AMD EPYC)."]}}